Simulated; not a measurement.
{"formula": "K6Mn3Br14", "space_group": "P3", "property": "Bader charges", "method": {"name": "r²SCAN+U+rVV10 (U = 1.7 eV on Mn), with Bader's analysis of the density", "program": "our DFT code", "known_error": "In our tests on over 100 crystals, our DFT code's and VASP's mean charges of an element differed by 0.01 e in the median, and by about 0.3 e at most, in perchlorates, where our DFT code's match a calculation with all the electrons."}, "notes": ["Sites are numbered by element in the order of the structure's list, and are given only where an element's atoms differ by 0.05 e or more.", "A Bader charge is not an oxidation state: in a salt it's usually smaller, and in an alloy it also counts how the atoms share the space.", "Our own script averages the atoms' charges, and gives any maximum of the density on a bond between two like atoms of a non-metal or metalloid to those atoms.", "The remaining notes are on the crystal's structure and ground state.", "In our tests on five chlorides and bromides, the gap in r²SCAN with a U was up to 1.5 eV too narrow.", "r²SCAN+U+rVV10 can choose the wrong magnetic order, or give one to a crystal that really has none."], "caution": "The crystal's structure or ground state is in some doubt; see the notes after the results.", "values": {"mean_charges_e": {"K": 0.85, "Mn": 1.35, "Br": -0.65}, "charges_of_unlike_sites_e": {"Mn1": 1.3, "Mn2": 1.3, "Mn3": 1.45, "Br1": -0.74, "Br2": -0.75, "Br3": -0.73, "Br4": -0.74, "Br5": -0.55, "Br6": -0.55}, "mean_basin_volumes_Å3": {"K": 21.6, "Mn": 13.2, "Br": 41.4}}, "structure": {"cell": {"a": 11.341, "c": 6.83}, "sites": [["K", "3d", 0.045, 0.4801, 0], ["K", "3d", 0.284, 0.1967, 0.506], ["Mn", "1a", 0, 0, 0.0814], ["Mn", "1b", "1/3", "2/3", 0.5835], ["Mn", "1c", "2/3", "1/3", 0.7248], ["Br", "1a", 0, 0, 0.7178], ["Br", "1b", "1/3", "2/3", 0.2182], ["Br", "3d", 0.0707, 0.2325, 0.2155], ["Br", "3d", 0.1876, 0.7567, 0.7172], ["Br", "3d", 0.4595, 0.253, 0.9365], ["Br", "3d", 0.5335, 0.1266, 0.5168]], "relaxed_in": "r²SCAN+U+rVV10 (U = 1.7 eV on Mn)", "starting_structure": "a calculated one from the Alexandria database"}, "ground_state": {"method": "r²SCAN+U+rVV10", "program": "our DFT code", "energy_above_hull_meV_per_atom": 53, "magnetic_order": "ferromagnetic", "kind_of_order_is_decided_in_this_method": false}, "notes_on_the_results": {"notes": ["The remaining notes are on the crystal's structure and ground state.", "The magnetic order is undecided, since the lowest states are too close to rank with confidence.", "The Mn ions lie on a symmetry axis and, by a rough count from the net moment, may have their d level partly filled, and no run started from a Jahn–Teller distortion that alternates from ion to ion. So r²SCAN+U+rVV10 could have missed a gap that needs such a distortion, or an order of the orbitals or charges."]}, "run_times": {"this_property": ["Our DFT code, r²SCAN+U+rVV10 single point with Bader charges (23 atoms, 162 k-points, spin-polarised): 3.8 min on 16 vCPUs (Intel Xeon)."]}}